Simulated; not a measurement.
{"formula": "FeCoRhIr", "space_group": "Pmmm", "property": "orbital make-up of the electronic states", "method": {"name": "r²SCAN, with Löwdin's projections of the states", "program": "our DFT code", "known_error": "In our tests on 61 crystals, our DFT code and VASP agreed within 0.05 eV on a centre and 1 point on a share nine times in ten, but another choice of orbitals often changes a share by 10 to 60% of itself, and typically moves a centre by 0.1 eV, or by 0.3 for an early metal's d and 0.7 for a metal's p."}, "notes": ["Our DFT code projects the states on free atoms' orbitals, made orthogonal by Löwdin's method, and our own script averages over energy, so counts and shares are approximate.", "A shell's centre is the mean energy of the middle 80% of its filled states, over all its element's atoms, and its marks are the means around their 10% and 90% points. Its count includes its share of the bonds, so a formally empty shell has one too.", "Energies are from the Fermi level, and states are counted down to −12 eV. A shell may have gaps between its marks, so its centre is a mean and needn't be a level. Weight in a distant band can pull a mark far out, and the centre too.", "Densities of states are of both spins, and are converged to about 5%, except beside narrow peaks and in dips. Those at the Fermi level are averaged over about 0.1 eV, so beside a steep edge they take in its tail.", "The rest of the states lies in shells that aren't named, such as most elements' outer s, or in no orbital, as between the atoms. Most metals' empty p shells aren't projected on, so their neighbours' counts and shares take in part of that weight.", "These states are calculated without spin–orbit coupling, which would split Ir 5d.", "The remaining notes are on the crystal's structure and ground state.", "r²SCAN puts the magnetic metals Cr, Fe and Co too low in energy beside many of their compounds, so one that has been made can seem unstable, most of all where that element is among its competing phases.", "r²SCAN can give a metal moments that are too large, or that the real one lacks, and can choose the wrong order."], "caution": "The crystal's structure or ground state is in some doubt; see the notes after the results.", "structure": {"cell": {"a": 3.422, "b": 3.898, "c": 3.901}, "sites": [["Fe", "1a", 0, 0, 0], ["Co", "1g", 0, 0.5, 0.5], ["Rh", "1d", 0.5, 0, 0.5], ["Ir", "1f", 0.5, 0.5, 0]], "relaxed_in": "r²SCAN", "starting_structure": "a calculated one from the Alexandria database"}, "values": {"filled_shells": {"Fe 3d": {"electrons_per_atom": 6.4, "centre_eV": -3.63, "lower_mark_eV": -5.6, "upper_mark_eV": -1.1}, "Co 3d": {"electrons_per_atom": 7.5, "centre_eV": -3.08, "lower_mark_eV": -5.2, "upper_mark_eV": -0.8}, "Rh 4d": {"electrons_per_atom": 8.4, "centre_eV": -2.91, "lower_mark_eV": -5.5, "upper_mark_eV": -0.7}, "Ir 5d": {"electrons_per_atom": 8.1, "centre_eV": -3.19, "lower_mark_eV": -5.6, "upper_mark_eV": -0.7}}, "states_at_the_fermi_level_per_eV_per_atom": 0.56, "mean_states_per_eV_per_atom_in_ranges_from_the_fermi_level": {"−1.5 to 0 eV": 1.17, "−0.3 to 0 eV": 0.8, "0 to 0.3 eV": 0.51, "0 to 1.5 eV": 1.04}, "shares_at_the_fermi_level_percent": {"Ir 5d": 27, "Rh 4d": 25, "Co 3d": 25, "Fe 3d": 11, "the rest": 12}, "states_at_the_fermi_level_per_eV_per_atom_of_its_element": {"Fe 3d": 0.25, "Co 3d": 0.56, "Rh 4d": 0.56, "Ir 5d": 0.62}}, "ground_state": {"method": "r²SCAN", "program": "our DFT code", "energy_above_hull_meV_per_atom": 67, "magnetic_order": "antiferromagnetic"}, "notes_on_the_results": {"notes": ["Within 1.5 eV of the Fermi level the density of states, per eV and atom and averaged over about 0.1 eV, is highest (1.61) at +1.40 eV. Within 1.5 eV of the Fermi level it is lowest (0.48) at +0.10 eV.", "The remaining notes are on the crystal's structure and ground state.", "In its magnetic order, a distortion strains the crystal by up to 0.5%, which is averaged out in the structure that is given."]}, "run_times": {"this_property": ["Our DFT code, r²SCAN single point with density of states (8 atoms, 490 k-points, 2,736-point k-mesh for the density of states, spin-polarised): 1.9 min on 16 vCPUs (AMD EPYC)."]}}